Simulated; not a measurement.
{"formula": "EuMg2Sb2", "space_group": "P-3m1", "property": "the gap in a hybrid made for molecules, with unscreened exchange at long range", "method": {"name": "a long-range corrected hybrid, starting from the crystal as relaxed in r²SCAN+rVV10", "program": "our DFT code", "settings": {"hybrid": "LC-wPBE"}, "run_in": "LC-ωPBE", "as_run": ["Our DFT code calculated the crystal as relaxed in r²SCAN+rVV10, with no atom moved and in its magnetic order, in LC-ωPBE, which has no exact exchange at short range and 100% at long range, on PBE."], "in_general": "CAM-B3LYP (Yanai et al., 2004) and LC-ωPBE (Vydrov and Scuseria, 2006) lack a crystal's screening. Spin–orbit coupling and zero-point motion are left out. Allowing for those, in our tests CAM-B3LYP's gaps were 1 to 3 eV too wide in semiconductors and main-group oxides, and LC-ωPBE's 4 to 5, reaching 5 and 7 with partly filled d shells. CAM-B3LYP was within about 1 eV in alkali halides and alkaline-earth fluorides. Our DFT code gives the levels and the moments. Our own scripts find the band edges, taking levels between the k-mesh's points from a like hybrid of shorter range.", "caveats": ["With divalent europium a hybrid's gap can depend on the code. In HSE06, on the same structures of 18 such crystals, VASP's gap was 6 to about 75% narrower than that of our DFT code, with a median of 13%. The difference was mostly about 0.2 eV, so it matters most in narrow gaps. Our DFT code is probably nearer to HSE06's own result, since its all-electron and PAW gaps agreed within 3% in three such crystals, though no independent code has confirmed that."]}, "notes": ["Our DFT code calculated the crystal as relaxed in r²SCAN+rVV10, with no atom moved and in its magnetic order, in LC-ωPBE, which has no exact exchange at short range and 100% at long range, on PBE."], "structure": {"cell": {"a": 4.684, "c": 7.655}, "sites": [["Eu", "1a", 0, 0, 0], ["Mg", "2d", "1/3", "2/3", 0.3695], ["Sb", "2d", "1/3", "2/3", 0.7487]], "relaxed_in": "r²SCAN+rVV10", "starting_structure": "a measured one from the Crystallography Open Database"}, "values": {"band_gap_by_LC-ωPBE_in_eV": 4.88}, "notes_on_the_results": {"notes": ["Band gap (LC-ωPBE): 4.88 eV, indirect. The least direct gap is 6.01 eV. That is in the zone of the magnetic cell, which is twice as large as the crystal's primitive cell and folds its bands. r²SCAN+rVV10's own gap is 0.12 eV, and its least direct gap is 0.25 eV. With divalent europium this gap depends on the code: VASP's is usually narrower than our DFT code's.", "Moments in LC-ωPBE: Eu 6.94 (6.92 before) μB, with a net moment of 0.00 μB per formula unit."]}, "run_times": {"this_calculation": ["Our DFT code, LC-ωPBE single point (10 atoms, 36 k-points, spin-polarised): 2.5 min on 16 vCPUs (AMD EPYC).", "Our DFT code, double-range-separated hybrid single point with band energies (10 atoms, 36 k-points, bands at 3 k-points, spin-polarised): 2.8 min on 16 vCPUs (AMD EPYC).", "Together these used 83 vCPU-minutes."]}}